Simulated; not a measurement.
{"formula": "KHg2CoO4", "space_group": "I222", "property": "refractive index and optical absorption", "method": {"name": "r²SCAN+U by independent particles, moved to HSE06's gap, without excitons, local fields, phonons or spin–orbit coupling", "program": "dft", "known_error": "We have no test on magnets, and in our tests on 54 other crystals with direct gaps over 1.2 eV, it missed the refractive index measured below the gap by 3% on average."}, "notes": ["In a magnet one shift for all transitions is crude, and those within an ion's own shell, which colour many such crystals, are missing. If p, d or f levels of Hg form a band edge, spin–orbit coupling mixes them, which can brighten a weak or forbidden transition, though not one that parity forbids, and can shrink the spread between polarisations.", "The onsets share the error of HSE06's gap. In our tests on 44 magnetic insulators of 3d metals, HSE06 missed the measured gap, mostly an edge of absorption, by 0.7 eV on average, and was usually too wide.", "Coordinates of k are in the reciprocal axes of the conventional cell.", "The remaining notes are on the crystal's structure and ground state.", "In our tests on oxides, the gap in r²SCAN with a U missed measured ones by 0.5 eV on average, and was about as often too wide as too narrow.", "r²SCAN+U can choose the wrong magnetic order, or give one to a crystal that really has none."], "structure": {"cell": {"a": 5.7, "b": 6.226, "c": 7.309}, "sites": [["K", "2a", 0, 0, 0], ["Hg", "4j", 0, 0.5, 0.2005], ["Co", "2c", 0, 0, 0.5], ["O", "8k", 0.1893, 0.1603, 0.3409]], "relaxed_in": "r²SCAN+U (U = 2.3 eV on Co)", "starting_structure": "a calculated one from the Alexandria database"}, "values": {"refractive_index_at_long_wavelengths": 2.19, "electronic_permittivity": 4.78, "refractive_index_at_589_nm": 2.35, "refractive_index_at_589_nm_by_polarisation": {"along a": 2.6, "along b": 2.26, "along c": 2.15}, "birefringence_at_long_wavelengths": 0.326, "birefringence_at_589_nm": 0.447, "abbe_number": null, "onset_of_direct_absorption_at_1_per_μm_eV": 2.48, "onset_above_band_gap_eV": 0.26, "onset_of_direct_absorption_at_10_per_μm_eV": 3.17, "direct_absorption_at_589_nm_per_μm": 0, "efficiency_of_an_ideal_solar_cell_0.5_μm_thick_by_direct_absorption_percent": 10.9}, "ground_state": {"method": "r²SCAN+U", "program": "dft", "energy_above_hull_meV_per_atom": 75, "magnetic_order": "ferromagnetic"}, "notes_on_the_results": {"notes": ["Every transition is moved up by 0.99 eV, which makes the least direct gap 2.45 eV, as in HSE06. The band gap in HSE06 is 2.22 eV, and without a phonon or the flip of a spin nothing is absorbed between the two.", "The transition across r²SCAN+U's least direct gap, at a point near k = (0.33, 0, 0), is weak: its Kane energy 2|p|²/m is 0.51 eV, as a mean over polarisations (1.5 along a, 0.00 along b and 0.00 along c). No transition at that point up to 3.0 eV higher has a mean Kane energy of 1 eV.", "Some polarisation reaches 1 per μm at 2.45 eV, and at 2.84 eV all of them do, a spread of 0.38 eV. By axis, it is first reached at 2.45 eV along a, 2.83 eV along b and 2.83 eV along c.", "Up to 9 eV, the mean ε₂, smoothed by 0.1 eV, has peaks of 4.1 at 3.7 eV and 5.2 at 5.6 eV.", "The mean index rises by 0.1978 from 656 to 486 nm, for an Abbe number of 6.8, which doesn't count, since the crystal absorbs at or near those wavelengths.", "Sunlight (AM1.5G) offers 10.3 mA/cm² above the band gap of 2.22 eV, of which a film 500 nm thick on a mirror, with no reflection at its front, absorbs 6.2 by direct transitions. With only the radiative loss of a perfect absorber with that gap, a film's efficiency would be 10.9%."]}, "run_times": {"this_property": ["HSE06 single point with band energies (8 atoms, 4×4×4 k-mesh, bands at 3 k-points, spin-polarised): 46 s on 16 vCPUs (Intel Xeon).", "r²SCAN+U single point with independent-particle optics (8 atoms, 384 k-points, 80 bands, k·p interpolation between the k-points, spin-polarised): 3.6 min on 4 vCPUs (Intel Xeon).", "r²SCAN+U single point with independent-particle optics (8 atoms, 384 k-points, 1 k-point for the optics, 17 empty bands, spin-polarised): 3.1 min on 4 vCPUs (Intel Xeon).", "Together these used 39 vCPU-minutes."]}}